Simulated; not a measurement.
{"formula": "BaScTe3", "space_group": "C2/m", "property": "refractive index and optical absorption", "method": {"name": "r²SCAN+rVV10 by independent particles, moved to HSE06's gap, without excitons, local fields, phonons or spin–orbit coupling", "program": "dft", "known_error": "In our tests on 54 crystals with direct gaps over 1.2 eV, it missed the refractive index measured below the gap by 3% on average, while Abbe numbers were about a quarter too high, and absorption near the edge was often only half the measured."}, "notes": ["Local fields, which are strong in a molecule or a molecular ion, would lower the index most along its bonds, and can halve the birefringence. If p, d or f levels of Te form a band edge, spin–orbit coupling mixes them, which can shrink the spread between polarisations.", "The onsets share the error of HSE06's gap. In our tests on 150 semiconductors to which it gave 1 to 4 eV, HSE06 missed the measured gap by 0.3 eV on average, and was up to about 1 eV too narrow in ionic ones.", "Coordinates of k are in the reciprocal axes of the conventional cell.", "The remaining notes are on the crystal's structure and ground state.", "Without spin–orbit coupling, a narrow gap in r²SCAN+rVV10 of a compound of Sb, Te, Hg or Tl can be too wide as well as too narrow."], "caution": "Some of these results are doubtful; see the notes after them.", "values": {"refractive_index_at_long_wavelengths": 3.0, "electronic_permittivity": 8.97, "refractive_index_at_589_nm": 3.75, "refractive_index_at_589_nm_by_polarisation": {"at 36° from c": 3.19, "along b": 3.57, "at 52° from a": 4.42}, "birefringence_at_long_wavelengths": 0.703, "birefringence_at_589_nm": 1.225, "abbe_number": null, "onset_of_direct_absorption_at_1_per_μm_eV": 1.75, "onset_above_band_gap_eV": 0.3, "onset_of_direct_absorption_at_10_per_μm_eV": 1.94, "direct_absorption_at_589_nm_per_μm": 17, "efficiency_of_an_ideal_solar_cell_0.5_μm_thick_by_direct_absorption_percent": 22.2}, "structure": {"cell": {"a": 14.645, "b": 6.068, "c": 8.495, "beta": 106.07}, "sites": [["Ba", "4i", 0.1111, 0, 0.3436], ["Sc", "4i", 0.3444, 0, 0.0954], ["Te", "4i", 0.1479, 0, 0.9289], ["Te", "4i", 0.3512, 0, 0.4251], ["Te", "4i", 0.448, 0, 0.832]], "relaxed_in": "r²SCAN+rVV10", "starting_structure": "a calculated one from the Alexandria database"}, "ground_state": {"method": "r²SCAN+rVV10", "program": "dft", "energy_above_hull_meV_per_atom": 137, "magnetic_order": "none"}, "notes_on_the_results": {"notes": ["Every transition is moved up by 0.36 eV, which makes the least direct gap 1.75 eV, as in HSE06. The band gap in HSE06 is 1.45 eV, and without phonons nothing is absorbed between the two.", "The transition across r²SCAN+rVV10's least direct gap, at a point near k = (0.53, 0.06, −0.49), is allowed: its Kane energy 2|p|²/m is 1.03 eV, as a mean over polarisations.", "Some polarisation reaches 1 per μm at 1.75 eV, and at 1.96 eV all of them do, a spread of 0.21 eV. The first polarisation lies nearly perpendicular to the ab plane and the last nearly perpendicular to the bc plane, 88° apart.", "Up to 9 eV, the mean ε₂, smoothed by 0.1 eV, has peaks of 12 at 2.8 eV and 7.1 at 5.7 eV.", "Light of 589 nm lies above the direct gap, so the index there is the real part of a complex one, which we haven't tested and which can change fast with the wavelength. The mean index doesn't rise from 656 nm to 486, where it is 3.86 and 3.62, so it has no Abbe number.", "Sunlight (AM1.5G) offers 30.8 mA/cm² above the band gap of 1.45 eV, of which a film 500 nm thick on a mirror, with no reflection at its front, absorbs 21.1 by direct transitions. With only the radiative loss of a perfect absorber with that gap, a film's efficiency would be 22.2%. With so indirect a gap a real film also absorbs with a phonon's help, as silicon does, and could be far more efficient.", "Spin–orbit coupling, which is left out, narrows the least direct gap by 0.08 eV, and may move the onsets by as much."]}, "run_times": {"this_property": ["HSE06 single point with band energies (10 atoms, 48 k-points, bands at 7 k-points): 29 s on 16 vCPUs (AMD EPYC).", "r²SCAN+rVV10 single point with independent-particle optics (10 atoms, 50 k-points, 151 bands, k·p interpolation between the k-points): 1.9 min on 4 vCPUs (Intel Xeon).", "r²SCAN+rVV10 single point with independent-particle optics (10 atoms, 50 k-points, 1 k-point for the optics, 38 empty bands): 51 s on 4 vCPUs (Intel Xeon).", "Together these used 19 vCPU-minutes."]}}